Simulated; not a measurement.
{"material": "amorphous SiO₂/largely crystalline HfO₂ with an oxide layer of 50% V and 50% Zr", "family": "dipole layers between amorphous silica and largely crystalline hafnia", "design": {"dopant": "V", "codopant": "Zr", "share": 50}, "added_cations_1e14_per_cm2": {"V": 3.63, "Zr": 3.63}, "method": "Learned potentials made this structure. NEP89 quenched the two films, and PET-MAD relaxed them, and then, with every mass set to 25 u, melted the middle of the stack at 5000 K, held it at 3200 K for 4.5 ps, cooled it to 1400 K in 9 ps and then to 100 K, and relaxed it. r²SCAN at 500 eV (PAW, Γ point, dipole correction) then relaxed it for up to 12 steps, towards 0.12 eV/Å. Atoms tagged 0 stayed where the potentials put them, and those tagged 2 moved as one body. The undoped stacks' and crystalline oxides' values were calculated beforehand in the DFT code, with the same PAW files. A threshold shift is the vacuum step of a blank, which is the same stack with a layer of HfO₂, less this stack's.", "check_against_measurements": "This method missed its check: for six elements, differences between mean shifts were 0.32 V off, where 0.25 was allowed and predicting no change gives 0.44. That supports a large change's direction, and not its size. The other quantities are unchecked. No measured shift was compared for V. No measured shift was compared for Zr.", "limits": "There is no silicon channel, gate metal or fixed charge, and the layer was put at the interface by hand. The potentials have no explicit long-range electrostatics. PET-MAD's energies favour large dipoles more than r²SCAN's do, so it probably exaggerates differences between layers. The slab's free faces can set its gap. The melt's height is fixed by an assumed volume for each oxide, which the added thickness mostly repeats.", "note": "This is one small glass. Its step scatters from glass to glass by 0.6 to 1.2 V, depending on the layer, so only the mean of many is a prediction. A state's shares are as the DFT code divides it among the atoms, and another division would give other shares.", "zero_of_the_shifts": "The blank only adds HfO₂ to HfO₂, which should shift nothing, yet its vacuum step lies 0.26 ± 0.05 V from that of the stack with no layer, for an unknown cause. So the zero of these shifts is unsure by about that much, and those from the blank were mostly more negative than the measured ones. This layer's mean shift is negative from the blank and positive from the stack with no layer, so the calculation doesn't show which way it moves a threshold.", "threshold_shift_of_all_cells_V": {"mean": -0.211, "standard_error": 0.069, "cells": 127, "mean_from_the_stack_with_no_layer": 0.052}, "r2SCAN": {"vacuum_step_hafnia_less_silica_eV": -0.884, "slab_gap_eV": 2.954, "highest_filled_state_shares": {"O": 0.95, "Si": 0.0, "Hf": 0.05, "Zr": 0.0, "V": 0.0}, "lowest_empty_state_shares": {"O": 0.27, "Si": 0.0, "Hf": 0.02, "Zr": 0.04, "V": 0.68}, "threshold_shift_V": -0.406, "largest_force_left_eV_per_angstrom": 0.102, "dopants": {"V": {"effective_coordination_number": 3.81, "oxygen_bond_angstrom": 1.707, "share_of_its_oxygens_on_Si": 0.0, "share_of_its_oxygens_on_Hf": 0.33}, "Zr": {"effective_coordination_number": 5.39, "oxygen_bond_angstrom": 2.086, "share_of_its_oxygens_on_Si": 0.0, "share_of_its_oxygens_on_Hf": 0.47}}, "Si_O_Si_bridges": 48, "oxygens_on_one_Si": 0, "O_O_bonds": 0}, "structure_from_the_learned_potentials": {"cell_angstrom": [10.5, 10.5, 30.0], "elements": "O O O Si O Si Si Si Si O O O Si O O Si O O Si O Si O O Si O Si O Si O Si O O O O O Si O O Si O Si O O O O O O Si O O O O O O O Si O Si Si Si Si O Si O O O O O Si O O O O Hf O Hf Hf O O O O O O O O O Hf Hf O O O Hf O Hf O O O O Hf O Hf O O O Hf O Hf Hf O O O O Hf Hf Hf O Hf Hf O Hf O O O Hf Hf Hf O O O Hf O Hf O O O O O O O O Hf O O O O O Zr V O O O V O Zr O O O O O O O O O V Zr O Zr O V O", "tags": "10100111100101111100001100001000111111010101001000010001111010110101010022122122122221112121112222212211211121221221111211112212122111212111122211111111111111111111111111", "positions_angstrom": [[2.94, 5.325, 10.325], [8.64, 5.703, 7.763], [2.2, 9.788, 9.39], [5.654, 4.928, 6.953], [6.681, 10.021, 9.062], [5.962, 0.934, 9.322], [0.675, 4.201, 12.081], [2.607, 6.324, 11.582], [1.652, 4.832, 9.442], [6.353, 4.644, 8.399], [8.553, 8.902, 7.644], [1.139, 2.733, 12.519], [1.719, 0.686, 8.744], [8.159, 0.941, 12.366], [8.025, 6.192, 12.085], [9.204, 10.317, 11.685], [4.606, 0.693, 10.183], [0.213, 0.29, 12.034], [2.967, 1.622, 6.174], [2.766, 3.223, 5.864], [8.082, 9.222, 9.142], [2.188, 3.916, 8.232], [7.964, 7.823, 9.96], [1.378, 1.377, 11.667], [8.873, 7.211, 5.616], [7.969, 4.474, 8.61], [9.904, 9.843, 5.604], [2.728, 4.519, 6.817], [9.665, 4.368, 12.571], [0.227, 0.651, 6.144], [0.451, 7.987, 6.985], [4.494, 1.259, 5.681], [7.255, 3.513, 12.281], [9.045, 10.199, 10.058], [8.382, 4.488, 10.148], [2.808, 8.322, 9.6], [1.376, 1.589, 10.045], [6.308, 8.012, 11.964], [8.563, 2.838, 6.222], [2.862, 1.011, 12.146], [8.208, 5.837, 6.192], [6.914, 1.888, 10.235], [2.876, 1.287, 7.769], [5.55, 1.462, 12.462], [8.455, 3.114, 7.835], [5.592, 3.574, 6.088], [5.124, 4.885, 16.781], [9.53, 8.482, 6.431], [0.432, 0.506, 7.76], [6.58, 5.996, 6.145], [1.726, 0.815, 5.482], [1.948, 7.632, 10.831], [4.114, 5.325, 7.078], [0.811, 6.047, 8.771], [7.326, 1.817, 5.806], [7.821, 7.698, 11.58], [4.386, 9.561, 12.344], [4.354, 0.567, 11.801], [4.752, 8.143, 11.705], [1.43, 6.865, 7.519], [6.966, 1.977, 11.853], [1.761, 5.754, 6.368], [8.305, 4.645, 11.757], [0.629, 4.156, 10.459], [8.563, 4.352, 5.536], [3.932, 6.872, 12.344], [5.712, 1.647, 7.92], [4.351, 8.23, 10.116], [5.797, 2.002, 6.349], [8.809, 8.825, 12.24], [2.737, 7.598, 8.15], [9.898, 2.016, 5.84], [8.241, 3.015, 22.704], [9.715, 10.014, 24.089], [3.7, 9.598, 15.004], [9.716, 3.014, 24.089], [1.877, 8.264, 22.986], [9.571, 8.186, 20.406], [0.511, 4.762, 24.456], [2.99, 6.514, 22.701], [9.582, 1.4, 20.554], [5.712, 6.516, 22.507], [8.57, 1.265, 24.517], [3.318, 4.764, 24.515], [8.239, 6.517, 22.705], [6.86, 3.102, 18.977], [8.043, 1.181, 19.157], [2.859, 8.349, 19.256], [0.51, 8.265, 24.459], [2.475, 5.474, 16.941], [5.71, 10.014, 22.508], [5.428, 3.022, 20.425], [1.606, 1.299, 20.817], [0.168, 6.478, 20.408], [0.464, 3.013, 22.501], [5.759, 1.264, 24.464], [2.993, 3.014, 22.7], [8.57, 8.266, 24.518], [4.464, 3.013, 24.091], [6.837, 1.265, 20.839], [7.128, 1.266, 22.993], [3.317, 1.265, 24.514], [1.171, 10.142, 15.565], [10.343, 8.468, 17.366], [7.129, 4.765, 22.991], [2.607, 8.18, 17.081], [5.518, 6.542, 20.396], [0.185, 10.058, 20.354], [0.461, 10.013, 22.502], [6.855, 4.798, 20.865], [0.462, 6.515, 22.502], [8.571, 4.767, 24.516], [8.126, 8.345, 18.918], [7.126, 8.266, 22.994], [1.88, 4.763, 22.986], [1.634, 4.76, 20.779], [2.877, 4.744, 18.995], [5.462, 9.969, 20.432], [7.804, 4.294, 16.952], [4.461, 10.014, 24.092], [1.564, 6.55, 18.964], [6.956, 6.506, 18.947], [9.56, 4.692, 20.549], [8.085, 4.84, 19.144], [1.878, 1.265, 22.985], [9.715, 6.515, 24.088], [4.113, 6.578, 18.754], [5.759, 4.764, 24.461], [6.864, 8.243, 20.815], [4.462, 6.513, 24.091], [5.714, 3.014, 22.507], [2.929, 1.236, 19.057], [5.678, 7.073, 15.171], [9.548, 6.25, 18.526], [3.317, 8.264, 24.513], [4.319, 8.198, 20.71], [0.51, 1.265, 24.456], [1.563, 8.281, 20.859], [9.278, 2.358, 15.49], [4.316, 1.336, 20.59], [0.322, 3.002, 20.355], [2.989, 10.015, 22.702], [8.239, 10.015, 22.705], [5.758, 8.264, 24.466], [6.18, 2.392, 15.199], [9.48, 2.98, 18.459], [7.586, 0.975, 15.287], [9.323, 3.488, 16.715], [4.048, 9.978, 18.998], [9.273, 10.128, 18.862], [10.431, 4.689, 16.331], [10.361, 9.013, 15.745], [0.336, 7.462, 15.148], [5.898, 3.129, 16.992], [4.32, 4.747, 20.464], [1.717, 3.031, 18.856], [7.811, 8.097, 16.86], [1.619, 5.458, 12.55], [6.416, 9.875, 15.097], [3.188, 0.865, 16.997], [4.283, 2.949, 18.542], [7.414, 1.374, 17.197], [1.583, 10.064, 18.934], [2.78, 9.864, 16.256], [0.653, 6.519, 17.005], [6.832, 9.97, 18.971], [4.212, 6.626, 16.641], [9.08, 9.906, 15.116], [6.365, 8.398, 15.993], [5.211, 8.41, 17.22]]}, "structure_after_r2SCAN": {"cell_angstrom": [10.5, 10.5, 30.0], "elements": "O O O Si O Si Si Si Si O O O Si O O Si O O Si O Si O O Si O Si O Si O Si O O O O O Si O O Si O Si O O O O O O Si O O O O O O O Si O Si Si Si Si O Si O O O O O Si O O O O Hf O Hf Hf O O O O O O O O O Hf Hf O O O Hf O Hf O O O O Hf O Hf O O O Hf O Hf Hf O O O O Hf Hf Hf O Hf Hf O Hf O O O Hf Hf Hf O O O Hf O Hf O O O O O O O O Hf O O O O O Zr V O O O V O Zr O O O O O O O O O V Zr O Zr O V O", "tags": "10100111100101111100001100001000111111010101001000010001111010110101010022122122122221112121112222212211211121221221111211112212122111212111122211111111111111111111111111", "positions_angstrom": [[2.924, 5.316, 10.328], [8.64, 5.703, 7.763], [2.197, 9.79, 9.394], [5.654, 4.928, 6.953], [6.681, 10.021, 9.062], [5.974, 0.941, 9.33], [0.626, 4.211, 12.06], [2.588, 6.32, 11.579], [1.642, 4.826, 9.439], [6.353, 4.644, 8.399], [8.553, 8.902, 7.644], [1.034, 2.727, 12.499], [1.719, 0.686, 8.744], [8.264, 0.948, 12.376], [7.907, 6.198, 12.065], [9.253, 10.288, 11.649], [4.61, 0.706, 10.178], [0.264, 0.245, 12.002], [2.967, 1.622, 6.174], [2.766, 3.223, 5.864], [8.082, 9.222, 9.142], [2.188, 3.916, 8.232], [7.935, 7.83, 9.961], [1.384, 1.393, 11.656], [8.873, 7.211, 5.616], [7.969, 4.474, 8.61], [9.904, 9.843, 5.604], [2.728, 4.519, 6.817], [9.625, 4.435, 12.56], [0.227, 0.651, 6.144], [0.451, 7.987, 6.985], [4.494, 1.259, 5.681], [7.232, 3.501, 12.266], [9.071, 10.189, 10.034], [8.366, 4.494, 10.148], [2.802, 8.322, 9.595], [1.373, 1.599, 10.035], [6.276, 8.125, 11.959], [8.563, 2.838, 6.222], [2.89, 1.139, 12.14], [8.208, 5.837, 6.192], [6.94, 1.842, 10.28], [2.876, 1.287, 7.769], [5.583, 1.381, 12.482], [8.455, 3.114, 7.835], [5.592, 3.574, 6.088], [6.09, 4.782, 16.569], [9.53, 8.482, 6.431], [0.432, 0.506, 7.76], [6.58, 5.996, 6.145], [1.726, 0.815, 5.482], [1.941, 7.63, 10.823], [4.114, 5.325, 7.078], [0.811, 6.047, 8.771], [7.326, 1.817, 5.806], [7.772, 7.717, 11.578], [4.226, 9.561, 12.287], [4.343, 0.581, 11.79], [4.713, 8.163, 11.688], [1.43, 6.865, 7.519], [6.989, 1.943, 11.906], [1.761, 5.754, 6.368], [8.25, 4.658, 11.753], [0.6, 4.154, 10.44], [8.563, 4.352, 5.536], [3.924, 6.871, 12.328], [5.712, 1.647, 7.92], [4.346, 8.212, 10.092], [5.797, 2.002, 6.349], [8.814, 8.817, 12.22], [2.737, 7.598, 8.15], [9.898, 2.016, 5.84], [9.167, 2.918, 22.426], [10.64, 9.917, 23.81], [4.749, 9.555, 14.86], [10.642, 2.917, 23.81], [2.803, 8.167, 22.707], [10.505, 8.058, 20.09], [1.436, 4.665, 24.178], [3.916, 6.417, 22.422], [10.515, 1.289, 20.277], [6.637, 6.419, 22.228], [9.495, 1.168, 24.239], [4.244, 4.667, 24.236], [9.165, 6.42, 22.426], [7.798, 3.003, 18.703], [8.986, 1.083, 18.874], [3.803, 8.232, 18.989], [1.436, 8.168, 24.181], [3.428, 5.355, 16.676], [6.636, 9.917, 22.229], [6.371, 2.915, 20.154], [2.536, 1.189, 20.538], [1.118, 6.355, 20.124], [1.39, 2.916, 22.222], [6.684, 1.167, 24.185], [3.918, 2.917, 22.422], [9.496, 8.169, 24.239], [5.39, 2.916, 23.812], [7.776, 1.168, 20.554], [8.054, 1.168, 22.714], [4.243, 1.168, 24.236], [2.149, 9.92, 15.248], [11.358, 8.344, 17.126], [8.055, 4.668, 22.712], [3.613, 8.073, 16.82], [6.464, 6.436, 20.116], [1.119, 9.937, 20.067], [1.387, 9.916, 22.223], [7.789, 4.692, 20.583], [1.388, 6.418, 22.224], [9.497, 4.67, 24.238], [9.045, 8.261, 18.651], [8.052, 8.168, 22.716], [2.805, 4.665, 22.707], [2.569, 4.669, 20.497], [3.829, 4.626, 18.731], [6.39, 9.876, 20.14], [8.751, 4.185, 16.671], [5.387, 9.917, 23.813], [2.517, 6.457, 18.688], [7.929, 6.402, 18.684], [10.488, 4.57, 20.292], [9.035, 4.725, 18.865], [2.804, 1.168, 22.706], [10.641, 6.418, 23.81], [5.059, 6.462, 18.504], [6.685, 4.666, 24.183], [7.795, 8.158, 20.527], [5.388, 6.416, 23.813], [6.64, 2.916, 22.228], [3.85, 1.135, 18.798], [6.619, 6.958, 14.909], [10.539, 6.066, 18.235], [4.243, 8.167, 24.234], [5.26, 8.104, 20.428], [1.436, 1.168, 24.178], [2.49, 8.176, 20.584], [10.179, 2.254, 15.184], [5.254, 1.223, 20.316], [1.246, 2.892, 20.085], [3.915, 9.917, 22.423], [9.164, 9.918, 22.426], [6.684, 8.167, 24.188], [7.059, 2.278, 14.916], [10.417, 2.859, 18.178], [8.504, 0.886, 15.001], [10.257, 3.362, 16.432], [4.992, 9.874, 18.675], [10.214, 10.026, 18.57], [11.38, 4.538, 16.04], [11.28, 8.879, 15.505], [1.182, 7.312, 14.897], [6.823, 3.005, 16.725], [5.26, 4.639, 20.2], [2.647, 2.928, 18.596], [8.851, 7.952, 16.574], [1.595, 5.446, 12.525], [7.371, 9.74, 14.907], [4.025, 0.83, 16.74], [5.215, 2.842, 18.291], [8.33, 1.298, 16.917], [2.522, 9.946, 18.66], [3.735, 9.78, 16.047], [1.594, 6.37, 16.736], [7.769, 9.884, 18.678], [5.176, 6.508, 16.384], [10.021, 9.859, 14.924], [7.367, 8.248, 15.759], [6.263, 8.216, 17.024]]}, "run_times": ["melt and quench of 2 cells with the learned potential PET-MAD, 64 runs (170 atoms): 2,926 to 6,431 s each on 4 vCPUs (AMD EPYC, Intel Xeon).", "r²SCAN relaxation, 128 runs (170 atoms): 110 to 1,240 s each on 16 vCPUs (AMD EPYC, Intel Xeon).", "HSE06 single point, 3 runs (170 atoms): 637 to 2,384 s each on 16 vCPUs (AMD EPYC, Intel Xeon)."]}